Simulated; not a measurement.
{"formula": "PbNiPdO4", "space_group": "Imma", "property": "magnetic ground state among collinear orders", "method": {"name": "r²SCAN+U (U = 2.4 eV on Ni)", "program": "dft", "known_error": "On oxides and halides with a U in our tests, it told rightly whether a magnet has a net moment or is an antiferromagnet in 158 of 184, missed measured ordered moments by 0.3 μB on average, and gave an order to 10 of 11 that really have none. Its competing phases and elements may have used any of our builds. Put on one zero, their energies agreed within 0.13 meV per atom in nine of ten, but about one magnetic run in fifty ended in another state."}, "notes": ["The moments are spins alone, and a site's is that within a sphere whose radius is about 0.4 of its atom's shortest bond.", "A label such as O1 counts that element's sites, in the structure's order.", "The values with spin–orbit coupling rest on a further run, with no atom moved and the spins started along c. All the others leave it out.", "In our tests on oxides of divalent Mn or Ni, the gap in r²SCAN with a U was mostly too narrow, by up to 1.8 eV."], "caution": "Some of these results are doubtful; see the notes after them.", "structure": {"cell": {"a": 6.232, "b": 6.722, "c": 8.675}, "sites": [["Pb", "4e", 0, 0.25, 0.6363], ["Ni", "4a", 0, 0, 0], ["Pd", "4c", 0.25, 0.25, 0.25], ["O", "8h", 0, 0.0579, 0.2376], ["O", "8i", 0.215, 0.25, 0.0179]], "relaxed_in": "r²SCAN+U (U = 2.4 eV on Ni)", "starting_structure": "a calculated one from the Alexandria database"}, "values": {"magnetic_order": "antiferromagnetic", "kind_of_order_is_decided_in_this_method": true, "net_moment_μB_per_formula_unit": 0.0, "site_moments_μB": {"Ni": [1.7, -1.7], "O1": [0.04, -0.04]}, "with_spin_orbit": {"sizes_of_spin_moments_μB": {"Ni": 1.7}}, "without_it_on_the_same_k_points": {"sizes_of_spin_moments_μB": {"Ni": 1.7}}, "list_of_orders": [{"order": "the ground state's order (spins opposed in all of the Ni–Ni pairs at 3.36 Å, none at 5.34 Å and none at 6.23 Å)", "energy_meV_per_magnetic_atom": -2.5}, {"order": "spins opposed in half of the Ni–Ni pairs at 3.36 Å, half at 5.34 Å and none at 6.23 Å", "energy_meV_per_magnetic_atom": -2.4}, {"order": "spins opposed in half of the Ni–Ni pairs at 3.36 Å, half at 5.34 Å and all at 6.23 Å", "energy_meV_per_magnetic_atom": -1.9}, {"order": "spins opposed in all of the Ni–Ni pairs at 3.36 Å, half at 5.34 Å and all at 6.23 Å", "energy_meV_per_magnetic_atom": -1.9}, {"order": "parallel spins", "energy_meV_per_magnetic_atom": 0}]}, "ground_state": {"method": "r²SCAN+U", "program": "dft", "energy_above_hull_meV_per_atom": 57}, "notes_on_the_results": {"notes": ["By their coarse meshes of k-points, the list's energies can be several meV off.", "Spins are opposed in all of the Ni–Ni pairs at 3.36 Å. The spins form alternating (010) layers, 3.4 Å apart.", "This is the lowest state found from ten collinear starts. The list's distances and energies, per Ni, are from rougher runs with fewer k-points, on the structure relaxed from parallel spins. With the full k-points, and relaxed only where that promised a gain, this state lies 2.5 meV per Ni below parallel spins. Relaxing this order promised next to no gain, so its structure is the one to which the parallel start relaxed. The list leaves out further states, from −0.9 up.", "The electrons with a U may settle in several states, and this is the lowest that a search found in this cell.", "The ground state's band edges weren't searched for again with spin–orbit coupling, so its gap with that may be too wide."]}}